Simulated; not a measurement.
{"formula": "InTiF5", "space_group": "Immm", "property": "Seebeck coefficient against doping and temperature", "of": {"carriers": "electrons"}, "method": {"name": "Boltzmann equation at a constant relaxation time, on HSE06's bands with spin–orbit coupling, as our own script fitted them to its levels and r²SCAN's", "program": "The DFT code and BoltzTraP2 26.3.1", "known_error": "In our only tests with gaps over 1 eV in r²SCAN, on three oxides and TiCoSb, whose gaps reach 2.2 eV, it fell short of all 14 measured coefficients, typically by a third."}, "notes": ["BoltzTraP2 interpolated the bands from 136 k-points that symmetry leaves distinct, and misses further points near the edges by about 1 meV.", "Each mass is that of one parabolic band with as many electrons and the same conductivity or Seebeck coefficient.", "While one sign of carrier conducts, the coefficient depends on how the relaxation time changes with energy, and not on its length. The second set of values has scattering in proportion to the density of states, which in doped crystals missed measurements by more, nearly always falling short, and sometimes had the wrong sign.", "Doping only moves the Fermi level in the static crystal's bands, which is crude at 10²¹ per cm³. Phonon drag and polarons are left out, and whether the crystal can be so doped or so heated isn't calculated.", "The remaining notes are on the crystal's structure and ground state.", "In our tests on five chlorides and bromides, the gap in r²SCAN with a U was up to 1.5 eV too narrow. We have tested no fluoride, whose gap may be several eV too narrow."], "caution": "Some of these results are doubtful; see the notes after them.", "structure": {"cell": {"a": 3.913, "b": 7.67, "c": 8.95}, "sites": [["In", "2a", 0, 0, 0], ["Ti", "2c", 0.5, 0.5, 0], ["F", "2d", 0.5, 0, 0.5], ["F", "4h", 0, 0.2421, 0.5], ["F", "4i", 0, 0, 0.2949]], "relaxed_in": "r²SCAN+U (U = 1.4 eV on Ti)", "starting_structure": "a calculated one from the Alexandria database"}, "values": {"net_doping_per_cm3": [1e+18, 1e+19, 1e+20, 1e+21], "seebeck_coefficient_microvolt_per_K": {"300 K": [-751, -552, -354, -156], "600 K": [-806, -608, -409, -211], "900 K": [-840, -641, -443, -245]}, "seebeck_coefficient_with_scattering_by_density_of_states_microvolt_per_K": {"300 K": [-766, -568, -371, -180], "600 K": [-811, -612, -414, -212], "900 K": [-836, -638, -439, -239]}, "seebeck_coefficient_by_axis_microvolt_per_K": {"a": {"300 K": [-755, -557, -358, -159], "600 K": [-808, -610, -412, -213], "900 K": [-841, -642, -444, -245]}, "b": {"300 K": [-666, -467, -267, -43], "600 K": [-707, -508, -309, -104], "900 K": [-767, -569, -371, -184]}, "c": {"300 K": [-665, -467, -269, -80], "600 K": [-765, -567, -370, -190], "900 K": [-845, -647, -450, -265]}}, "conductivity_over_relaxation_time_1e18_per_ohm_m_s": {"300 K": [0.0064, 0.064, 0.64, 6.1], "600 K": [0.0058, 0.058, 0.58, 5.6], "900 K": [0.0054, 0.054, 0.54, 5.3]}, "conductivity_over_relaxation_time_by_axis_1e18_per_ohm_m_s": {"a": {"300 K": [0.018, 0.18, 1.8, 18], "600 K": [0.017, 0.17, 1.7, 17], "900 K": [0.016, 0.16, 1.6, 16]}, "b": {"300 K": [0.00099, 0.0099, 0.094, 0.56], "600 K": [0.00042, 0.0042, 0.04, 0.28], "900 K": [0.00026, 0.0026, 0.025, 0.2]}, "c": {"300 K": [6.9e-06, 6.9e-05, 0.00065, 0.0038], "600 K": [3.7e-06, 3.7e-05, 0.00036, 0.003], "900 K": [3.1e-06, 3.1e-05, 0.00031, 0.0029]}}, "fermi_level_above_the_conduction_band_bottom_eV": {"300 K": [-0.18, -0.12, -0.06, 0.02], "600 K": [-0.39, -0.27, -0.15, -0.02], "900 K": [-0.61, -0.44, -0.26, -0.06]}, "conductivity_mass_in_electron_masses": {"300 K": [4.4, 4.4, 4.4, 4.6], "600 K": [4.9, 4.9, 4.9, 5.0], "900 K": [5.2, 5.2, 5.2, 5.3]}, "seebeck_mass_in_electron_masses": {"300 K": [7.3, 7.3, 7.3, 6.4], "600 K": [5.6, 5.6, 5.6, 5.3], "900 K": [4.9, 4.9, 4.8, 4.7]}, "highest_power_factor_over_relaxation_time_1e10_W_per_m_K2_s": {"300 K": 15, "600 K": 25, "900 K": 32}, "doping_at_that_power_factor_per_cm3": {"300 K": 8e+20, "600 K": 1e+21, "900 K": 1e+21}, "seebeck_coefficient_at_that_power_factor_microvolt_per_K": {"300 K": -179, "600 K": -211, "900 K": -245}, "gap_of_these_bands_eV": 2.38}, "ground_state": {"method": "r²SCAN+U", "program": "dft", "energy_above_hull_meV_per_atom": 85, "magnetic_order": "none"}, "notes_on_the_results": {"notes": ["The bands are r²SCAN's, corrected by a fit to HSE06's own levels at 60 k-points. Near the edges the fit misses a point that is left out of it by about 1 meV, on average.", "The bands have a gap of 2.38 eV, against a gap of 1.54 eV in r²SCAN with spin–orbit coupling.", "Within 0.3 eV of their bottom, the conduction bands have minima at the zone-boundary point k = (0, 0.5, 0.5) (one valley) and at the zone-boundary point k = (0, 0.5, 0.5) (one valley, 0.17 eV higher). Here k is in the reciprocal axes of the conventional cell. Valleys with a barrier of under 15 meV between them count as one.", "The values without an axis are for grains of all orientations side by side. It can conduct under 5% as well along b and along c as it does at best, so the coefficient there is of little use.", "The highest power factor is sought among the dopings of 10¹⁷ to 10²¹ per cm³ that give the coefficient the carriers' own sign, and leave the Fermi level within 0.5 eV of the gap. At 600 and 900 K it is still rising at one of those limits.", "The remaining notes are on the crystal's structure and ground state.", "The crystal's relaxation began in space group Imm2 with 7 atoms in the primitive cell, and ended within 0.03 Å of the higher symmetry of space group Immm."]}, "run_times": {"this_property": ["r²SCAN single point, 2 runs (7 atoms): 6 s (81 k-points) and 11 s (320 k-points) on 4 vCPUs (AMD EPYC).", "r²SCAN single point with band energies, 3 runs (7 atoms, 81 k-points): from 9 s (bands at 34 k-points) to 14 s (bands at 102 k-points) on 4 vCPUs (AMD EPYC), summing to 33 s.", "r²SCAN+SOC single point with band energies, 2 runs (7 atoms, 81 k-points): 8 s (bands at 59 k-points) and 16 s (bands at 101 k-points) on 16 vCPUs (AMD EPYC).", "r²SCAN+SOC single point with band energies, 2 runs (7 atoms, 81 k-points): 17 s (bands at 12 k-points) and 18 s (bands at 19 k-points) on 4 vCPUs (AMD EPYC).", "Gaussian-process model of a hybrid's correction to the bands, 3 runs: 1 to 2 s each on 4 vCPUs (AMD EPYC), summing to 4 s.", "HSE06+SOC single point with band energies, 2 runs (7 atoms, 45 k-points, light settings): 65 s (bands at 28 k-points) and 72 s (bands at 20 k-points) on 16 vCPUs (AMD EPYC).", "BoltzTraP2, band interpolation and Boltzmann transport (7 atoms, 4 bands, 136 irreducible k-points): 4 s on 4 vCPUs (AMD EPYC).", "BoltzTraP2, band interpolation and search for valleys (7 atoms, 4 bands, 136 irreducible k-points): 3 s on 4 vCPUs (AMD EPYC).", "Together these used 49 vCPU-minutes."]}}